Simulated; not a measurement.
{"formula": "Ti10FeAs5", "space_group": "I422", "property": "relaxed structure and formation energy", "method": {"name": "r²SCAN", "program": "dft", "known_error": "On magnetic metals in our tests, it missed measured formation enthalpies by 0.08 eV per atom and volumes by 2% on average. Its competing phases and elements may have used any of our builds. Put on one zero, their energies agreed within 0.13 meV per atom in nine of ten, but about one magnetic run in fifty ended in another state."}, "notes": ["A learned potential took the relaxation's first steps, and DFT finished it. No distortion of lower symmetry was looked for, except any that an order of spins or orbitals brings, so the crystal may be unstable against one.", "The hull is built from a list of measured and predicted phases of these elements, in the same method. Most of those were relaxed by a learned potential and then loosely by DFT, which in a few left the potential's cell as it was.", "In our tests the cohesive energies of 22 transition metals missed by 0.4 eV per atom on average, and a compound carries its elements' errors in proportion.", "The states at the Fermi level are averaged over about 0.1 eV.", "A label such as Ti1 counts that element's sites, in the structure's order.", "Our list of phases has no other structure of this formula, so none was compared.", "r²SCAN puts the magnetic metals Cr, Fe and Co too low in energy beside many of their compounds, so one that has been made can seem unstable, most of all where that element is among its competing phases. In our tests, the formation energies of CoSb, Co₂P, Zr₂Co, HfCo₂, FeGe, FeSi and Cr₃Si lay about 0.1 to 0.2 eV per atom above measured ones, but those of Pt's alloys with Cr or Fe (CrPt₃, FePt, FePt₃ and Fe₃Pt) lay about as far below.", "r²SCAN can give a metal moments that are too large, or that the real one lacks, and can choose the wrong order."], "structure": {"cell": {"a": 9.901, "c": 5.034}, "sites": [["Ti", "4c", 0, 0.5, 0], ["Ti", "16k", 0.078, 0.2167, 0.2465], ["Fe", "2a", 0, 0, 0], ["As", "2b", 0, 0, 0.5], ["As", "8j", 0.1611, 0.6611, 0.25]], "relaxed_in": "r²SCAN", "before_relaxation": {"source": "a calculated one, made by putting other elements into a structure from the Materials Project or the Crystallography Open Database and relaxing it with the learned potential PET-OMat", "space_group": "I422", "cell": {"a": 9.895, "c": 5.094}, "sites": [["Ti", "4c", 0, 0.5, 0], ["Ti", "16k", 0.0759, 0.2161, 0.2442], ["Fe", "2a", 0, 0, 0], ["As", "2b", 0, 0, 0.5], ["As", "8j", 0.1617, 0.6617, 0.25]]}}, "values": {"formation_energy_eV_per_atom": -0.852, "energy_above_hull_meV_per_atom": 36, "cohesive_energy_eV_per_atom": 4.97, "band_gap_eV": 0.0, "states_at_fermi_level_per_eV_per_atom": 0.65, "unenhanced_sommerfeld_coefficient_mJ_per_K2_per_mol_of_atoms": 1.53, "density_g_per_cm3": 6.12, "volume_Å3_per_atom": 15.42, "magnetic_order": "antiferromagnetic", "kind_of_order_is_decided_in_this_method": true, "net_moment_μB_per_formula_unit": 0.0, "dimensions_of_bonding": 3, "is_polar": false, "nearest_neighbours_Å": {"Fe–As": 2.52, "Ti–Ti": 2.52, "Ti–As": 2.58, "Ti–Fe": 2.6}, "neighbours": {"Ti1": "10 Ti (2 at 2.52, 4 at 3.16 and 4 at 3.18 Å) and 4 As at 2.58 Å [TiAs₄ tetrahedron, angles 104 to 122°]", "Ti2": "1 Fe at 2.60 Å, 5 As at 2.61 to 2.93 Å and 9 Ti at 2.87 to 3.22 Å", "Fe": "2 As at 2.52 Å and 8 Ti at 2.60 Å", "As1": "2 Fe at 2.52 Å and 8 Ti at 2.61 Å", "As2": "10 Ti at 2.58 to 2.93 Å"}, "lowest_mixture_of_other_formulas": [{"formula": "Ti2As", "space_group": "Pnma", "share_of_atoms": 0.609, "formation_energy_eV_per_atom": -0.938, "structure_is_from": "OQMD"}, {"formula": "Ti12As7", "space_group": "P-6", "share_of_atoms": 0.297, "formation_energy_eV_per_atom": -0.997, "structure_is_from": "our own calculations"}, {"formula": "TiFe2", "space_group": "Fd-3m", "share_of_atoms": 0.094, "formation_energy_eV_per_atom": -0.218, "structure_is_by_analogy": true}], "energy_above_that_mixture_meV_per_atom": 36}, "notes_on_the_results": {"notes": ["Through its 4 As, Ti1 shares edges with 10 Ti, and corners with 16 Ti (Ti–As–Ti 120 to 137°). Through its 5 As, Ti2 shares faces with 3 Ti, edges with 8 Ti, and corners with 18 Ti (Ti–As–Ti 119 to 169°). That count leaves out Fe.", "The formation energy is relative to ω-Ti (lower in r²SCAN than its usual form), ferromagnetic bcc Fe and black As (not its usual form).", "The TiFe₂ in the mixture lies 7 meV per atom below a measured form, which is in space group P6_3/mmc (COD 1539904)."]}, "run_times": {"relaxation_and_ground_state": ["The learned potential PET-OMat, first guess at the structure, which DFT may not use (16 atoms): 11 s on 4 vCPUs (AMD EPYC).", "r²SCAN single point, 5 runs (16 atoms): from 29 s (45 k-points, spin-polarised) to 52 s (192 k-points, spin-polarised, light settings) on 4 vCPUs (Intel Xeon), summing to 3.2 min.", "r²SCAN single point, 9 runs (spin-polarised): from 20 s (16 atoms, 360 k-points) to 2.5 min (32 atoms, 96 k-points, light settings) on 16 vCPUs, summing to 8.2 min.", "r²SCAN single point (64 atoms, 48 k-points, spin-polarised, light settings): 7 s on one H100 GPU.", "r²SCAN relaxation (16 atoms, 160 k-points, spin-polarised, 5 steps): 2.2 min on 4 vCPUs (Intel Xeon 6975P-C).", "r²SCAN single point with band energies (32 atoms, 180 k-points, bands at 118 k-points, spin-polarised): 11 s on one H100 GPU.", "Together these used 2.5 vCPU-hours and 18 s of an H100."]}}